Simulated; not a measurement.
{"formula": "Ca6Ni2Bi", "space_group": "Immm", "property": "relaxed structure and formation energy", "method": {"name": "r²SCAN", "program": "dft", "known_error": "On alloys and other crystals with few anions or none in our tests, it missed measured formation enthalpies by 0.05 eV per atom and volumes by 1.5% on average. Its competing phases and elements may have used any of our builds. Put on one zero, their energies agreed within 0.13 meV per atom in nine of ten, but about one magnetic run in fifty ended in another state."}, "notes": ["A learned potential took the relaxation's first steps, and DFT finished it. No distortion of lower symmetry was looked for, except any that an order of spins or orbitals brings, so the crystal may be unstable against one.", "The values with spin–orbit coupling rest on a further run, with no atom moved. All the others leave it out.", "The hull is built from a list of measured and predicted phases of these elements, in the same method. Most of those were relaxed by a learned potential and then loosely by DFT, which in a few left the potential's cell as it was.", "In our tests the cohesive energies of 22 transition metals missed by 0.4 eV per atom on average, and a compound carries its elements' errors in proportion.", "Without spin–orbit coupling, which lowers free atoms of Tl, Pb, Bi and Po, the cohesive energy is too high.", "The states at the Fermi level are averaged over about 0.1 eV.", "A label such as Ca1 counts that element's sites, in the structure's order.", "The formation energy is relative to fcc Ca, ferromagnetic fcc Ni and rhombohedral Bi.", "Our list of phases has no other structure of this formula, so none was compared."], "structure": {"cell": {"a": 9.738, "b": 10.208, "c": 10.404}, "sites": [["Ca", "8l", 0, 0.2829, 0.2255], ["Ca", "8m", 0.1971, 0, 0.1768], ["Ca", "8n", 0.2934, 0.3169, 0], ["Ni", "4g", 0, 0.1112, 0], ["Ni", "4i", 0, 0, 0.3908], ["Bi", "2b", 0, 0.5, 0.5], ["Bi", "2d", 0.5, 0, 0.5]], "relaxed_in": "r²SCAN", "before_relaxation": {"source": "a calculated one from the Alexandria database", "space_group": "Immm", "cell": {"a": 9.796, "b": 10.109, "c": 10.517}, "sites": [["Ca", "8l", 0, 0.2841, 0.2301], ["Ca", "8m", 0.1963, 0, 0.1768], ["Ca", "8n", 0.2923, 0.3164, 0], ["Ni", "4g", 0, 0.1163, 0], ["Ni", "4i", 0, 0, 0.3884], ["Bi", "2b", 0, 0.5, 0.5], ["Bi", "2d", 0.5, 0, 0.5]]}}, "values": {"formation_energy_eV_per_atom": -0.303, "energy_above_hull_meV_per_atom": 64, "cohesive_energy_eV_per_atom": 2.98, "band_gap_eV": 0.0, "states_at_fermi_level_per_eV_per_atom": 0.5, "unenhanced_sommerfeld_coefficient_mJ_per_K2_per_mol_of_atoms": 1.18, "density_g_per_cm3": 3.64, "volume_Å3_per_atom": 28.73, "magnetic_order": "none", "formation_energy_with_spin_orbit_eV_per_atom": -0.295, "band_gap_with_spin_orbit_eV": 0.0, "states_at_fermi_level_with_spin_orbit_per_eV_per_atom": 0.5, "dimensions_of_bonding": 3, "is_polar": false, "nearest_neighbours_Å": {"Ni–Ni": 2.27, "Ca–Ni": 2.89, "Ca–Bi": 3.23}, "neighbours": {"Ca1": "2 Ni at 2.93 and 3.36 Å, 2 Bi at 3.23 and 3.61 Å and 6 Ca (2 at 3.50, 2 at 3.64 and 2 at 3.71 Å)", "Ca2": "3 Ni (2 at 2.89 and 1 at 2.94 Å), 1 Bi at 3.48 Å and 10 Ca at 3.50 to 3.85 Å", "Ca3": "3 Ni (2 at 2.97 and 1 at 3.55 Å, the nearest two 45° apart), 2 Bi at 3.41 and 3.81 Å and 9 Ca at 3.64 to 3.85 Å", "Ni1 and Ni2": "1 Ni at 2.27 Å and 8 Ca (6 at 2.89 to 2.97 and 2 at 3.36 to 3.55 Å)", "Bi1": "12 Ca (4 at 3.48, 4 at 3.61 and 4 at 3.81 Å) [icosahedron]", "Bi2": "8 Ca (4 at 3.23 and 4 at 3.41 Å) [distorted cube]"}, "shortest_distances_of_other_pairs_Å": {"Ni–Bi": 3.97}, "lowest_mixture_of_other_formulas": [{"formula": "Ca3Ni2", "space_group": "C2/m", "share_of_atoms": 0.556, "formation_energy_eV_per_atom": -0.102, "structure_is_from": "our own calculations"}, {"formula": "Ca2Bi", "space_group": "I4/mmm", "share_of_atoms": 0.333, "formation_energy_eV_per_atom": -0.932, "structure_is_from": "the Materials Project"}, {"formula": "Ca", "share_of_atoms": 0.111}], "energy_above_that_mixture_meV_per_atom": 64}, "notes_on_the_results": {"notes": ["No lower state came from starting with parallel or opposed spins."]}, "run_times": {"relaxation_and_ground_state": ["The learned potential PET-OMat, first guess at the structure, which DFT may not use (18 atoms): 9 s on 4 vCPUs (AMD EPYC).", "r²SCAN single point, 3 runs (18 atoms): from 25 s (4×4×4 k-mesh, light settings) to 56 s (72 k-points, light settings) on 4 vCPUs (Intel Xeon), summing to 2.0 min.", "r²SCAN single point, 8 runs: from 9 s (18 atoms, 72 k-points, spin-polarised, light settings) to 52 s (36 atoms, 36 k-points, spin-polarised, light settings) on 16 vCPUs, summing to 3.6 min.", "r²SCAN relaxation (18 atoms, 96 k-points, 5 steps): 16 s on 16 vCPUs (AMD EPYC).", "r²SCAN single point with band energies (18 atoms, 96 k-points, bands at 107 k-points): 19 s on 16 vCPUs (AMD EPYC).", "r²SCAN single point with density of states (18 atoms, 32 k-points, 256-point k-mesh for the density of states): 10 s on 16 vCPUs (AMD EPYC).", "r²SCAN+SOC single point with density of states (18 atoms, 32 k-points, 256-point k-mesh for the density of states): 39 s on 16 vCPUs (AMD EPYC).", "Together these used 88 vCPU-minutes."]}}